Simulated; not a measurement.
{"formula": "Sr(ClO4)2·4H2O", "space_group": "P-1", "property": "refractive index and optical absorption", "method": {"name": "r²SCAN+rVV10 by independent particles, moved to HSE06's gap, without excitons, local fields, phonons or spin–orbit coupling", "program": "dft", "known_error": "In our tests on 54 crystals with direct gaps over 1.2 eV, it missed the refractive index measured below the gap by 3% on average, while Abbe numbers were about a quarter too high, and absorption near the edge was often only half the measured."}, "notes": ["Local fields would lower the index and the absorption most for light polarised perpendicular to its layers. In our tests on four layered semiconductors, that index less the one within the layers was 0.2 to 0.6 too high, so a large birefringence may be half the real one, and a small one many times too small or of the wrong sign.", "The onsets share the error of HSE06's gap. In our tests on 19 crystals other than halides to which it gave over 6 eV, HSE06 missed the measured gap, mostly an edge of absorption, by 0.65 eV on average, and was usually too narrow.", "The remaining notes are on the crystal's structure and ground state.", "The gap in r²SCAN+rVV10 is typically 20 to 30% too narrow, by our tests."], "structure": {"cell": {"a": 7.034, "b": 7.36, "c": 9.736, "alpha": 87.54, "beta": 86.65, "gamma": 72.6}, "sites": [["Sr", "2i", 0.0423, 0.428, 0.226], ["H", "2i", 0.0817, 0.2169, 0.9696], ["H", "2i", 0.1503, 0.7315, 0.0271], ["H", "2i", 0.2305, 0.6694, 0.5197], ["H", "2i", 0.2468, 0.4527, 0.5117], ["H", "2i", 0.2704, 0.1425, 0.4686], ["H", "2i", 0.3463, 0.0417, 0.122], ["H", "2i", 0.4312, 0.2008, 0.3798], ["H", "2i", 0.4467, 0.1905, 0.0624], ["Cl", "2i", 0.1375, 0.0171, 0.7146], ["Cl", "2i", 0.4729, 0.6615, 0.2051], ["O", "2i", 0.0136, 0.0803, 0.2731], ["O", "2i", 0.0405, 0.6788, 0.0166], ["O", "2i", 0.0431, 0.2167, 0.682], ["O", "2i", 0.1859, 0.5685, 0.5636], ["O", "2i", 0.2386, 0.9962, 0.8416], ["O", "2i", 0.2924, 0.2466, 0.4116], ["O", "2i", 0.2797, 0.9365, 0.6021], ["O", "2i", 0.3235, 0.177, 0.1044], ["O", "2i", 0.3237, 0.42, 0.8464], ["O", "2i", 0.3822, 0.5102, 0.232], ["O", "2i", 0.3654, 0.7879, 0.0953], ["O", "2i", 0.4625, 0.7683, 0.326]], "relaxed_in": "r²SCAN+rVV10", "starting_structure": "a calculated one from the Materials Project"}, "values": {"refractive_index_at_long_wavelengths": 1.54, "electronic_permittivity": 2.38, "refractive_index_at_589_nm": 1.55, "refractive_index_at_589_nm_by_polarisation": {"at 33° from c": 1.54, "at 51° from a": 1.56, "at 19° from b": 1.56}, "birefringence_at_long_wavelengths": 0.015, "birefringence_at_589_nm": 0.015, "abbe_number": 81, "onset_of_direct_absorption_at_1_per_μm_eV": 8.21, "onset_above_band_gap_eV": 0.43, "onset_of_direct_absorption_at_10_per_μm_eV": 9.28, "direct_absorption_at_589_nm_per_μm": 0, "efficiency_of_an_ideal_solar_cell_0.5_μm_thick_by_direct_absorption_percent": 0.0}, "ground_state": {"method": "r²SCAN+rVV10", "program": "dft", "energy_above_hull_meV_per_atom": 34, "magnetic_order": "none"}, "notes_on_the_results": {"notes": ["Every transition is moved up by 1.40 eV, which makes the least direct gap 7.79 eV, as in HSE06. That is also its band gap, to within 0.02 eV.", "The transition across r²SCAN+rVV10's least direct gap, at Γ, is weak: its Kane energy 2|p|²/m is 0.29 eV, as a mean over polarisations. The first transition at that point whose mean Kane energy is 1 eV or more lies 2.04 eV higher.", "Direct absorption that is under 1 per μm, but can still matter in a thick piece, begins at the least direct gap of 7.79 eV.", "Some polarisation reaches 1 per μm at 7.91 eV, and at 8.71 eV all of them do, a spread of 0.80 eV. The first polarisation lies at 40° from c and the last at 42° from a, 80° apart.", "Up to 15 eV, the mean ε₂, smoothed, has peaks of 3.3 at 10.2 eV and 3.2 at 12.4 eV."]}, "run_times": {"this_property": ["HSE06 single point with band energies (46 atoms, 12 k-points, bands at 6 k-points): 40 s on 16 vCPUs (AMD EPYC).", "r²SCAN+rVV10 single point with independent-particle optics, 2 runs (46 atoms, 48 k-points): 33 s (1 k-point for the optics, 92 empty bands) and 10 min (132 empty bands) on 16 vCPUs (AMD EPYC).", "Together these used 3.1 vCPU-hours."]}}